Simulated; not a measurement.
{"formula": "La2MnVO6", "space_group": "P2_1/c", "property": "a calculation that gave no result", "of": {"calculation": "spin-polarised G₀W₀", "settings": {"start": "r²SCAN+U"}}, "method": {"name": "spin-polarised G₀W₀, for the crystal as relaxed in r²SCAN+U (U = 1.7 eV on Mn and 1 eV on V)", "program": "VASP 6.6.1"}, "notes": ["The remaining notes are on the crystal's structure and ground state.", "In our tests on oxides, the gap in r²SCAN with a U missed measured ones by 0.5 eV on average, and was about as often too wide as too narrow.", "r²SCAN+U can choose the wrong magnetic order, or give one to a crystal that really has none."], "caution": "The crystal's structure or ground state is in some doubt; see the notes after the results.", "structure": {"cell": {"a": 5.587, "b": 5.614, "c": 9.729, "beta": 125.02}, "sites": [["La", "4e", 0.256, 0.0417, 0.7486], ["Mn", "2a", 0, 0, 0], ["V", "2d", 0.5, 0, 0.5], ["O", "4e", 0.1749, 0.0206, 0.2599], ["O", "4e", 0.2614, 0.6968, 0.0437], ["O", "4e", 0.3537, 0.2246, 0.0467]], "relaxed_in": "r²SCAN+U (U = 1.7 eV on Mn and 1 eV on V)", "starting_structure": "a calculated one from the Materials Project"}, "ground_state": {"method": "r²SCAN+U", "program": "our DFT code", "energy_above_hull_meV_per_atom": 0, "magnetic_order": "ferromagnetic", "kind_of_order_is_decided_in_this_method": false}, "notes_on_the_results": {"notes": ["In the starting functional the electrons settled in another magnetic state.", "The remaining notes are on the crystal's structure and ground state.", "The magnetic order is undecided, since the lowest states are too close to rank with confidence.", "The gap depends on the order: in r²SCAN+U and on the same k-points, another state, with opposed spins and no net moment, has a gap that is 0.09 eV wider."]}, "run_times": {"this_calculation": ["VASP, G₀W₀@r²SCAN+U quasiparticle energies with their ground state (20 atoms, 2 k-points, 656 bands, 100 eV screening cutoff, spin-polarised): 8.0 min on 16 vCPUs (Intel Xeon).", "VASP, G₀W₀@r²SCAN+U quasiparticle energies with their ground state (20 atoms, 2 k-points, 2,464 bands, 260 eV screening cutoff, spin-polarised): 46 min on 32 vCPUs (AMD EPYC).", "Together these used 27 vCPU-hours."]}}